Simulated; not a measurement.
{"formula": "HfTi2Si2", "space_group": "P4/mbm", "property": "electric field gradients and quadrupole couplings", "method": {"name": "r²SCAN", "program": "dft", "known_error": "In our tests on 74 crystals, 83 quadrupole couplings of various elements lay typically 10% from the measured ones, and within 25% four times in five, though small ones can be far off."}, "notes": ["The gradients are for atoms at rest. Vzz is the tensor's principal value of largest size. A coupling is the size of eQVzz/h, for the isotope's tabulated quadrupole moment Q (Stone, IAEA, INDC(NDS)-0833, 2021).", "Spin–orbit coupling is left out, which can move the gradients at and beside Hf. In our tests it moved some heavy elements' by next to nothing, and Bi's in Bi₂Se₃ by over half."], "caution": "Some of these results are doubtful; see the notes after them.", "structure": {"cell": {"a": 6.879, "c": 3.387}, "sites": [["Hf", "2a", 0, 0, 0], ["Ti", "4h", 0.1718, 0.6718, 0.5], ["Si", "4g", 0.3762, 0.8762, 0]], "relaxed_in": "r²SCAN", "starting_structure": "a calculated one from the Open Quantum Materials Database"}, "values": {"sites": {"Hf": {"Vzz_1e21_V_per_m2": -2.92, "asymmetry": 0.0, "isotope": "177Hf", "quadrupole_coupling_size_MHz": 238, "highest_NQR_line_MHz": 51.1}, "Ti": {"Vzz_1e21_V_per_m2": 0.6, "asymmetry": 0.38, "Vzz_axis": "at right angles to c", "isotope": "49Ti", "quadrupole_coupling_size_MHz": 3.57, "highest_NQR_line_MHz": 0.754}, "Si": {"Vzz_1e21_V_per_m2": -2.13, "asymmetry": 0.07}}}, "ground_state": {"method": "r²SCAN", "program": "dft", "energy_above_hull_meV_per_atom": 83, "magnetic_order": "none"}, "notes_on_the_results": {"notes": ["At Hf and Si, a coarser mesh of k-points may change the gradient by up to a quarter, or by 0.04 × 10²¹ V/m² where it is small."]}, "run_times": {"this_property": ["r²SCAN single point with electric field gradients (10 atoms, 2,430 k-points): 17 s on 16 vCPUs (AMD EPYC).", "r²SCAN single point with electric field gradients (10 atoms, 1,176 k-points): 27 s on 4 vCPUs (AMD EPYC).", "Together these used 6.3 vCPU-minutes."]}}